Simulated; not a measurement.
{"material": "amorphous SiO₂/largely crystalline HfO₂ with an oxide layer of 75% Gd and 25% Ba", "family": "dipole layers between amorphous silica and largely crystalline hafnia", "design": {"dopant": "Ba", "codopant": "Gd", "share": 75}, "added_cations_1e14_per_cm2": {"Ba": 1.81, "Gd": 5.44}, "method": "Learned potentials made this structure. NEP89 quenched the two films, and PET-MAD relaxed them, and then, with every mass set to 25 u, melted the middle of the stack at 5000 K, held it at 3200 K for 4.5 ps, cooled it to 1400 K in 9 ps and then to 100 K, and relaxed it. r²SCAN in VASP at 420 eV (PAW, Γ point, dipole correction) then relaxed it for up to 12 steps, towards 0.12 eV/Å. Atoms tagged 0 stayed where the potentials put them, and those tagged 2 moved as one body. A threshold shift is the vacuum step of a blank, which is the same stack with a layer of HfO₂, less this stack's. The learned potential is poor for open 4f shells, so it melted Y in place of Gd, and only the DFT relaxation tells the two apart. There Gd is trivalent, with its 4f electrons held in the core, so their levels are left out of the gap. Our DFT code has no PAW file of Eu, Gd or Yb with 4f in the core, so VASP calculated these cells. The undoped ones are our DFT code's.", "check_against_measurements": "This method missed its check: for six elements, differences between mean shifts were 0.32 V off, where 0.25 was allowed and predicting no change gives 0.44. That supports a large change's direction, and not its size. The other quantities are unchecked. No measured shift was compared for Ba. Measured with Gd alone, in other stacks: about −0.35 V from a cap of unknown dose, though +0.11 V without the gate's silicon overlayer (Caraveo-Frescas et al., Applied Physics Letters, 2012).", "limits": "There is no silicon channel, gate metal or fixed charge, and the layer was put at the interface by hand. The potentials have no explicit long-range electrostatics. PET-MAD's energies favour large dipoles more than r²SCAN's do, so it probably exaggerates differences between layers. The slab's free faces can set its gap. The melt's height is fixed by an assumed volume for each oxide, which the added thickness mostly repeats.", "note": "This is one small glass. Its step scatters from glass to glass by 0.6 to 1.2 V, depending on the layer, so only the mean of many is a prediction. A state's shares are of its weight inside VASP's PAW spheres, and another division would give other shares.", "zero_of_the_shifts": "The blank only adds HfO₂ to HfO₂, which should shift nothing, yet its vacuum step lies 0.26 ± 0.05 V from that of the stack with no layer, for an unknown cause. So the zero of these shifts is unsure by about that much, and those from the blank were mostly more negative than the measured ones.", "threshold_shift_of_all_cells_V": {"mean": -0.857, "standard_error": 0.074, "cells": 128, "mean_from_the_stack_with_no_layer": -0.592}, "r2SCAN": {"vacuum_step_hafnia_less_silica_eV": 0.598, "slab_gap_eV": 3.519, "highest_filled_state_shares": {"O": 0.85, "Si": 0.0, "Hf": 0.11, "Gd": 0.04, "Ba": 0.0}, "lowest_empty_state_shares": {"O": 0.56, "Si": 0.37, "Hf": 0.0, "Gd": 0.03, "Ba": 0.04}, "threshold_shift_V": -1.052, "largest_force_left_eV_per_angstrom": 0.186, "dopants": {"Ba": {"effective_coordination_number": 6.44, "oxygen_bond_angstrom": 2.778, "share_of_its_oxygens_on_Si": 0.79, "share_of_its_oxygens_on_Hf": 0.21}, "Gd": {"effective_coordination_number": 5.51, "oxygen_bond_angstrom": 2.299, "share_of_its_oxygens_on_Si": 0.21, "share_of_its_oxygens_on_Hf": 0.86}}, "Si_O_Si_bridges": 45, "oxygens_on_one_Si": 7, "O_O_bonds": 0}, "structure_from_the_learned_potentials": {"cell_angstrom": [10.5, 10.5, 30.0], "elements": "O O Si Si Si O O O Si O O Si O O Si O Si O Si Si O O O O O Si O Si O O O O Si O Si Si O O Si O O O O Si O O O O O O Si O O Si O O O O O O Si O Si O Si Si O O O Si Si O O O O O O O Hf O O Hf O Hf O Hf Hf O Hf O Hf Hf O O Hf O O O Hf O O O O O O Hf O O Hf O O Hf O O Hf O Hf O Hf O Hf Hf Hf O Hf O Hf O O O Hf O O O O O O O O O Hf O O Hf Gd O O Gd O O Ba O Gd Gd Ba Gd O O Gd O O O O", "tags": "1110001110011001101110100001111000000010001001111010111100111110101110002211112111212211122112112221222112211121111121111221221112121211221111121111111111111111111", "positions_angstrom": [[3.636, 6.234, 11.656], [9.477, 0.361, 10.978], [10.347, 6.061, 12.569], [5.177, 0.056, 7.079], [10.236, 8.836, 7.464], [8.065, 0.122, 8.778], [2.159, 3.203, 12.792], [2.09, 0.387, 10.917], [6.654, 1.345, 12.836], [1.141, 4.42, 7.858], [4.697, 5.555, 5.898], [0.853, 3.182, 11.892], [6.841, 2.986, 13.04], [2.021, 5.082, 5.493], [1.091, 3.98, 6.292], [1.194, 6.971, 12.278], [2.303, 7.007, 11.102], [6.965, 6.523, 7.041], [8.942, 9.832, 9.89], [4.747, 3.728, 9.366], [1.478, 6.314, 9.873], [5.476, 10.496, 8.642], [8.085, 6.496, 9.504], [4.266, 1.364, 6.68], [8.49, 2.088, 7.049], [3.159, 6.142, 6.024], [2.283, 10.496, 5.708], [5.313, 1.022, 9.949], [10.05, 2.323, 12.405], [1.17, 2.685, 10.323], [5.361, 4.353, 10.798], [9.384, 10.019, 6.669], [2.674, 8.983, 6.222], [4.204, 9.258, 6.799], [2.622, 1.268, 6.692], [8.585, 3.684, 6.705], [8.774, 4.814, 7.886], [2.877, 6.382, 7.611], [2.255, 1.56, 9.82], [6.706, 0.15, 6.472], [2.934, 7.616, 5.34], [1.292, 8.655, 7.053], [0.153, 10.414, 13.413], [8.154, 0.487, 7.2], [1.854, 2.555, 6.113], [7.959, 8.772, 10.666], [3.241, 4.443, 9.269], [5.418, 0.815, 13.733], [5.887, 2.468, 9.161], [9.471, 7.399, 7.272], [6.405, 4.168, 14.146], [7.084, 4.106, 6.114], [6.357, 6.664, 11.538], [9.628, 0.74, 12.579], [6.489, 1.276, 11.194], [5.096, 4.915, 13.316], [10.009, 3.853, 5.859], [5.543, 4.683, 8.262], [2.754, 8.45, 10.636], [8.94, 6.748, 11.991], [7.782, 7.19, 10.928], [7.48, 5.281, 14.344], [3.214, 9.799, 11.429], [2.164, 1.002, 8.252], [5.115, 5.588, 11.815], [2.068, 5.464, 8.674], [3.341, 9.505, 12.992], [3.826, 2.106, 9.974], [4.605, 10.34, 10.881], [8.352, 6.4, 7.904], [6.032, 5.204, 6.788], [10.206, 9.215, 9.045], [9.356, 3.375, 23.015], [1.85, 10.235, 22.397], [7.453, 9.1, 20.957], [5.141, 0.231, 20.13], [2.219, 6.933, 18.861], [10.07, 6.585, 18.789], [3.293, 8.636, 22.845], [4.891, 9.38, 16.848], [7.81, 4.414, 21.072], [8.841, 5.034, 19.374], [9.935, 8.719, 24.66], [5.942, 3.814, 21.574], [1.881, 1.64, 24.322], [3.062, 1.599, 22.659], [5.141, 0.368, 18.193], [5.077, 5.815, 21.601], [4.453, 9.552, 14.723], [4.11, 3.417, 22.811], [8.668, 1.456, 22.811], [9.252, 9.954, 20.323], [0.359, 8.733, 20.436], [6.792, 4.792, 23.556], [5.931, 10.494, 21.878], [2.291, 3.573, 18.602], [9.747, 7.069, 22.774], [7.194, 7.782, 24.587], [5.918, 6.656, 23.635], [1.003, 8.792, 17.36], [9.861, 10.21, 22.52], [1.486, 3.591, 22.522], [1.962, 8.687, 24.475], [6.512, 1.99, 22.261], [4.376, 2.063, 17.54], [0.607, 6.962, 24.235], [1.704, 6.851, 22.536], [8.618, 1.272, 20.804], [6.156, 7.398, 20.544], [10.328, 5.22, 20.969], [1.874, 5.066, 24.545], [2.348, 2.221, 17.046], [8.772, 9.684, 18.4], [5.917, 8.19, 14.707], [9.583, 8.133, 17.466], [7.387, 6.492, 19.366], [8.701, 5.279, 22.776], [6.899, 1.309, 17.851], [1.276, 3.502, 20.365], [3.032, 0.866, 15.399], [1.058, 6.848, 20.437], [3.004, 5.212, 22.836], [0.493, 3.424, 24.216], [2.503, 5.14, 20.762], [8.364, 8.578, 23.182], [9.877, 1.459, 24.503], [2.955, 8.346, 17.555], [8.061, 3.751, 17.957], [4.923, 7.67, 18.988], [7.36, 10.372, 23.179], [1.91, 10.216, 20.204], [9.897, 5.25, 24.556], [9.655, 8.734, 15.526], [5.378, 8.427, 22.398], [7.438, 6.901, 22.215], [2.911, 8.5, 20.921], [3.923, 6.802, 23.897], [4.289, 0.06, 23.083], [2.397, 1.722, 20.787], [5.546, 5.145, 17.51], [6.124, 3.303, 17.636], [3.005, 10.307, 18.504], [5.436, 3.588, 19.663], [0.669, 10.309, 24.109], [0.953, 10.056, 15.398], [0.278, 0.63, 19.53], [2.764, 8.656, 15.437], [3.74, 2.497, 14.211], [8.094, 0.675, 13.179], [0.502, 1.419, 16.745], [8.043, 3.343, 10.444], [3.676, 6.631, 16.794], [5.909, 7.191, 16.991], [3.766, 5.35, 18.793], [2.416, 6.004, 14.743], [8.235, 7.329, 14.56], [10.154, 3.34, 19.282], [0.068, 4.651, 11.758], [9.23, 1.715, 18.164], [5.726, 3.361, 15.369], [10.208, 6.099, 14.136], [8.047, 7.069, 16.658], [2.642, 3.58, 15.709]]}, "structure_after_r2SCAN": {"cell_angstrom": [10.5, 10.5, 30.0], "elements": "O O Si Si Si O O O Si O O Si O O Si O Si O Si Si O O O O O Si O Si O O O O Si O Si Si O O Si O O O O Si O O O O O O Si O O Si O O O O O O Si O Si O Si Si O O O Si Si O O O O O O O Hf O O Hf O Hf O Hf Hf O Hf O Hf Hf O O Hf O O O Hf O O O O O O Hf O O Hf O O Hf O O Hf O Hf O Hf O Hf Hf Hf O Hf O Hf O O O Hf O O O O O O O O O Hf O O Hf Gd O O Gd O O Ba O Gd Gd Ba Gd O O Gd O O O O", "tags": "1110001110011001101110100001111000000010001001111010111100111110101110002211112111212211122112112221222112211121111121111221221112121211221111121111111111111111111", "positions_angstrom": [[3.606, 6.291, 11.603], [9.467, 0.418, 10.943], [10.319, 6.136, 12.552], [5.177, 0.056, 7.079], [10.236, 8.836, 7.464], [8.065, 0.122, 8.778], [2.149, 3.278, 12.699], [2.07, 0.453, 10.909], [6.64, 1.387, 12.839], [1.141, 4.42, 7.858], [4.697, 5.555, 5.898], [0.831, 3.265, 11.828], [6.791, 3.033, 13.017], [2.021, 5.082, 5.493], [1.091, 3.98, 6.292], [1.151, 7.06, 12.228], [2.272, 7.072, 11.069], [6.965, 6.523, 7.041], [8.947, 9.853, 9.89], [4.738, 3.733, 9.376], [1.47, 6.351, 9.838], [5.476, 10.496, 8.642], [8.059, 6.515, 9.488], [4.266, 1.364, 6.68], [8.49, 2.088, 7.049], [3.159, 6.142, 6.024], [2.283, 10.496, 5.708], [5.324, 1.034, 9.952], [10.024, 2.408, 12.342], [1.143, 2.741, 10.262], [5.341, 4.397, 10.788], [9.384, 10.019, 6.669], [2.674, 8.983, 6.222], [4.204, 9.258, 6.799], [2.622, 1.268, 6.692], [8.585, 3.684, 6.705], [8.774, 4.814, 7.886], [2.877, 6.382, 7.611], [2.242, 1.611, 9.807], [6.706, 0.15, 6.472], [2.934, 7.616, 5.34], [1.292, 8.655, 7.053], [0.189, 10.502, 13.317], [8.154, 0.487, 7.2], [1.854, 2.555, 6.113], [7.947, 8.804, 10.645], [3.235, 4.45, 9.253], [5.412, 0.852, 13.738], [5.894, 2.48, 9.174], [9.471, 7.399, 7.272], [6.379, 4.243, 14.116], [7.084, 4.106, 6.114], [6.32, 6.716, 11.501], [9.625, 0.82, 12.532], [6.488, 1.286, 11.195], [5.061, 4.981, 13.288], [10.009, 3.853, 5.859], [5.543, 4.683, 8.262], [2.728, 8.514, 10.6], [8.914, 6.781, 11.943], [7.752, 7.226, 10.905], [7.47, 5.346, 14.252], [3.177, 9.852, 11.426], [2.164, 1.002, 8.252], [5.078, 5.642, 11.791], [2.068, 5.464, 8.674], [3.289, 9.563, 12.985], [3.821, 2.151, 9.941], [4.572, 10.392, 10.879], [8.352, 6.4, 7.904], [6.032, 5.204, 6.788], [10.206, 9.215, 9.045], [9.111, 3.649, 22.905], [1.605, 10.51, 22.286], [7.217, 9.368, 20.844], [4.881, 0.516, 20.06], [2.011, 7.16, 18.827], [9.845, 6.843, 18.756], [3.048, 8.91, 22.734], [4.8, 9.604, 16.81], [7.553, 4.713, 20.97], [8.6, 5.291, 19.294], [9.69, 8.993, 24.549], [5.71, 4.082, 21.533], [1.636, 1.915, 24.211], [2.817, 1.873, 22.548], [4.923, 0.607, 18.132], [4.831, 6.082, 21.51], [4.38, 9.674, 14.736], [3.865, 3.692, 22.701], [8.422, 1.73, 22.7], [9.029, 10.223, 20.234], [0.137, 9.001, 20.349], [6.546, 5.066, 23.445], [5.684, 10.762, 21.793], [2.049, 3.8, 18.518], [9.502, 7.343, 22.664], [6.948, 8.056, 24.476], [5.673, 6.93, 23.524], [0.857, 8.976, 17.34], [9.616, 10.485, 22.41], [1.241, 3.865, 22.411], [1.717, 8.961, 24.365], [6.278, 2.26, 22.165], [4.194, 2.317, 17.502], [0.362, 7.236, 24.124], [1.459, 7.125, 22.426], [8.391, 1.537, 20.705], [5.919, 7.667, 20.476], [10.054, 5.493, 20.901], [1.628, 5.34, 24.434], [2.19, 2.44, 17.003], [8.585, 9.907, 18.306], [5.797, 8.281, 14.702], [9.438, 8.374, 17.401], [7.091, 6.759, 19.217], [8.456, 5.553, 22.666], [6.688, 1.526, 17.816], [1.035, 3.759, 20.286], [2.952, 1.041, 15.384], [0.792, 7.1, 20.358], [2.759, 5.486, 22.725], [0.248, 3.698, 24.105], [2.228, 5.392, 20.682], [8.118, 8.853, 23.071], [9.632, 1.733, 24.393], [2.824, 8.543, 17.569], [7.857, 4.012, 17.876], [4.675, 7.993, 18.951], [7.115, 10.646, 23.069], [1.682, 10.487, 20.112], [9.652, 5.524, 24.446], [9.515, 8.941, 15.466], [5.132, 8.701, 22.287], [7.191, 7.181, 22.113], [2.701, 8.812, 20.812], [3.678, 7.076, 23.786], [4.044, 0.334, 22.972], [2.145, 1.992, 20.689], [5.347, 5.322, 17.376], [5.944, 3.516, 17.636], [2.784, 10.584, 18.391], [5.22, 3.856, 19.611], [0.424, 10.583, 23.999], [0.867, 10.25, 15.385], [0.05, 0.889, 19.441], [2.676, 8.849, 15.454], [3.708, 2.645, 14.193], [8.106, 0.757, 13.165], [0.368, 1.652, 16.647], [8.022, 3.417, 10.486], [3.521, 6.844, 16.813], [5.84, 7.383, 17.057], [3.574, 5.547, 18.76], [2.359, 6.211, 14.747], [8.14, 7.46, 14.518], [9.909, 3.62, 19.225], [0.049, 4.732, 11.721], [9.044, 1.974, 18.038], [5.692, 3.462, 15.346], [10.183, 6.199, 14.116], [7.994, 7.179, 16.608], [2.542, 3.757, 15.639]]}, "run_times": ["melt and quench of 2 cells with the learned potential PET-MAD, 64 runs (163 atoms): 2,073 to 5,103 s each on 4 vCPUs (AMD EPYC, Intel Xeon).", "r²SCAN relaxation in VASP, 128 runs (163 atoms): 1,079 to 4,768 s each on 16 vCPUs (AMD EPYC, Intel Xeon).", "HSE06 single point in VASP, 4 runs (163 atoms): 1,829 to 2,457 s each on 16 vCPUs (AMD EPYC, Intel Xeon)."]}